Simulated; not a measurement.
{"formula": "Sc2MoO6", "space_group": "P4_2/mnm", "property": "band gap under pressure", "method": {"name": "r²SCAN, from cells of slightly less and more volume with the shape and atoms relaxed, at 0 K", "program": "dft", "known_error": "In our tests of r²SCAN on nine mostly stiff crystals without moments, the gap's dE/d ln V was on average 1.0 eV from the measured one and its dE/dP 7 meV per GPa, though a soft crystal's error per GPa can be many times that."}, "notes": ["The remaining notes are on the crystal's structure and ground state.", "The gap in r²SCAN is typically 20 to 30% too narrow, by our tests."], "values": {"gap_slope_with_pressure_meV_per_GPa": 14.4, "gap_slope_with_log_volume_eV": -2.8, "least_direct_gap_slope_with_log_volume_eV": -2.8, "hydrostatic_bulk_modulus_GPa": 194}, "structure": {"cell": {"a": 4.752, "c": 9.309}, "sites": [["Sc", "4e", 0, 0, 0.3333], ["Mo", "2a", 0, 0, 0], ["O", "4f", 0.2875, 0.2875, 0], ["O", "8j", 0.3101, 0.3101, 0.3472]], "relaxed_in": "r²SCAN", "starting_structure": "a calculated one from the Alexandria database"}, "ground_state": {"method": "r²SCAN", "program": "dft", "energy_above_hull_meV_per_atom": 50, "band_gap_eV": 2.13, "magnetic_order": "none"}, "notes_on_the_results": {"notes": ["With 2% less and more volume (steps of 0.02 in ln V), and the shape and atoms relaxed, the pressure changes by +4.07 and −3.71 GPa, which is a bulk modulus of 194 GPa. Each 1% of volume changes a by 0.39% and c by 0.22%.", "The r²SCAN gap changes by +57 meV when squeezed and by −55 meV when stretched, so dE/d ln V is −2.80 eV and dE/dP is 14.4 meV per GPa.", "The gap stays direct, so the least direct gap has nearly the same slope."]}, "run_times": {"this_property": ["r²SCAN relaxation in a fixed cell, 5 runs (18 atoms, 192 k-points): from 8 s (3 steps) to 15 s (5 steps) on 16 vCPUs (AMD EPYC), summing to 63 s.", "r²SCAN single point with band energies, 3 runs (18 atoms, 75 k-points, bands at 30 k-points): 12 to 13 s each on 4 vCPUs (AMD EPYC), summing to 38 s.", "Together these used 19 vCPU-minutes."]}}